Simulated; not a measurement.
{"formula": "Cs2HfF6", "space_group": "P-3m1", "property": "relaxed structure and ground state", "method": {"name": "r²SCANh", "program": "dft", "in_general": "The crystal is relaxed with density functional theory in a plane-wave PAW code, using r²SCANh, a hybrid of r²SCAN with a tenth of exact exchange, with spin. DFT starts from a learned potential's guess (PET-MAD or PET-OMat) where that lies near the starting structure, and from the starting structure too where the guess goes far. A few collinear magnetic orders are tried wherever a moment survives, and the relaxation keeps the starting symmetry unless such an order lowers it. All this is at 0 K, for perfectly ordered crystals, without zero-point energy, spin–orbit coupling, a Hubbard U or long-range dispersion forces. Here r²SCAN relaxes each crystal first and searches its magnetic orders. r²SCANh then relaxes it again on a coarser k-mesh, and its energy is corrected to the usual mesh by the change that r²SCAN shows between the two. That leaves an error of about 2 meV per atom in an insulator, and up to 20 in a metal. Where both functionals give a crystal no moments and a gap of over 0.15 eV, and r²SCAN shows that the coarser mesh displaces its structure, that is corrected in the same way."}, "values": {"volume_Å3_per_atom": 19.48, "density_g_per_cm3": 5.29, "formation_energy_eV_per_atom": -3.75, "band_gap_eV": 9.32, "least_direct_gap_eV": 9.32, "magnetic_order": "none"}, "structure": {"cell": {"a": 6.377, "c": 4.98}, "sites": [["Cs", "2d", "1/3", "2/3", 0.305], ["Hf", "1a", 0, 0, 0], ["F", "6i", 0.1513, 0.8487, 0.7785]], "relaxed_in": "r²SCANh", "starting_structure": "a measured one from the Crystallography Open Database", "before_relaxation": {"space_group": "P-3m1", "cell": {"a": 6.39, "c": 5}, "sites": [["Cs", "2d", "1/3", "2/3", 0.308], ["Hf", "1a", 0, 0, 0], ["F", "6i", 0.16, 0.84, 0.802]]}}, "measured": ["Measured at an unlisted temperature: a = 6.390 Å and c = 5.000 Å (Bode and Teufer, Zeitschrift für anorganische und allgemeine Chemie 283, 18, 1956; COD 1534289). The relaxed volume is 0.8% smaller. In the measured cell, the relaxed fractional coordinates put every atom within 0.16 Å of its measured place."], "notes_on_the_results": {"notes": ["Relaxed Cs₂HfF₆: space group P-3m1, 9 atoms in the primitive cell, 19.48 Å³ per atom, 5.29 g/cm³", "Neighbours: Cs has 12 F (3 at 3.10, 6 at 3.22 and 3 at 3.30 Å) [CsF₁₂ anticuboctahedron]. Hf has 6 F at 2.00 Å [HfF₆ octahedron]. F has 1 Hf at 2.00 Å and 4 Cs (1 at 3.10, 2 at 3.22 and 1 at 3.30 Å). The shortest Cs–Hf distance is 3.98 Å.", "DFT ends in this structure both from the starting structure and from a learned potential's guess.", "Formation energy: −3.750 eV per atom, from bcc Cs (space group Im-3m), hcp Hf (space group P6_3/mmc) and F₂ molecules.", "Magnetism: no moments.", "r²SCAN had relaxed the crystal to 19.54 Å³ per atom.", "Band gap (r²SCANh): 9.32 eV, direct, at Γ. The valence bands are as high at a point near k = (0.06, 0.06, 0), to within 0.01 eV. On this structure r²SCAN's gap is 8.29 eV, and direct. Here k is in the reciprocal axes of the conventional cell."]}, "run_times": {"this_calculation": ["r²SCAN single point, 5 runs (9 atoms): from 2 s (36 k-points) to 6 s (60 k-points, spin-polarised) on 4 vCPUs (AMD EPYC), summing to 23 s.", "r²SCAN relaxation, 2 runs (9 atoms, 4 steps): 7 s (36 k-points) and 10 s (60 k-points) on 4 vCPUs (AMD EPYC).", "r²SCANh relaxation (9 atoms, 36 k-points, 3 steps): 25 s on 16 vCPUs (AMD EPYC).", "r²SCAN single point with band energies, 2 runs (9 atoms, 60 k-points): 4 s (bands at 27 k-points) and 6 s (bands at 69 k-points) on 4 vCPUs (AMD EPYC).", "r²SCANh single point with band energies (9 atoms, 36 k-points, bands at 2 k-points): 16 s on 16 vCPUs (AMD EPYC).", "Together these used 14 vCPU-minutes."]}}